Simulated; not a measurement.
{"formula": "AcCl3", "space_group": "P6_3/m", "property": "dielectric response", "method": {"name": "r²SCAN perturbation theory for the field, and r²SCAN+rVV10 finite displacements for the vibrations, at 0 K", "program": "dft", "known_error": "In our tests against measurements, in r²SCAN, electronic permittivities of main-group and closed-shell compounds were typically 4% too high (65 crystals), and static ones under 20 were 4% off (85, mostly measured at room temperature)."}, "notes": ["The indices and the reflectance, at normal incidence, hold well below the gap and above the vibrations, and the polarisability is by Clausius and Mossotti's relation. A single permittivity is a mean over directions, and the single index and the reflectance follow from the mean electronic permittivity. The principal indices are listed lowest first, and the birefringence is their spread.", "Tensors have x along a and y in the plane of a and b, and a Born tensor is that of the atom at its site's listed position, with a row for each direction of the field.", "The listed frequencies are harmonic, at Γ and transverse, with each degenerate set given once. Stability away from Γ wasn't calculated.", "The values leave out spin–orbit coupling.", "The remaining notes are on the crystal's structure and ground state.", "The gap of a halide in r²SCAN+rVV10 is typically 25 to 35% too narrow, by our tests."], "caution": "The crystal's structure or ground state is in some doubt; see the notes after the results.", "values": {"static_permittivity": 7.69, "electronic_permittivity": 3.27, "ionic_permittivity": 4.42, "refractive_index": 1.81, "principal_refractive_indices": [1.786, 1.786, 1.849], "birefringence": 0.063, "reflectance_below_the_gap": 0.083, "electronic_polarisability_Å3_per_formula_unit": 11.7, "static_permittivity_tensor": [[6.93, 0, 0], [0, 6.93, 0], [0, 0, 9.2]], "electronic_permittivity_tensor": [[3.19, 0, 0], [0, 3.19, 0], [0, 0, 3.42]], "born_charges_e": [{"site": "Ac", "mean": 3.93, "tensor": [[3.7, -0.01, 0], [0.01, 3.7, 0], [0, 0, 4.39]]}, {"site": "Cl", "mean": -1.31, "tensor": [[-0.71, 0.03, 0], [0.02, -1.76, 0], [0, 0, -1.46]]}], "infrared_active_frequencies_cm-1": [141, 152, 186], "permittivity_that_each_adds": [1.93, 2.19, 0.3], "other_optical_frequencies_cm-1": [66, 87, 121, 157, 160, 169, 175, 199, 199, 203, 247], "highest_polar_longitudinal_frequency_cm-1": 234}, "structure": {"cell": {"a": 7.615, "c": 4.553}, "sites": [["Ac", "2c", "1/3", "2/3", 0.25], ["Cl", "6h", 0.3861, 0.0867, 0.25]], "relaxed_in": "r²SCAN+rVV10", "starting_structure": "a measured one from the Crystallography Open Database"}, "ground_state": {"method": "r²SCAN+rVV10", "program": "dft", "energy_above_hull_meV_per_atom": 0, "magnetic_order": "none"}, "notes_on_the_results": {"notes": ["Of the 4.42 that the ions add to the mean permittivity, 2.19 comes from the vibration at 152 cm⁻¹ (kinetic energy 68% Cl and 32% Ac) and 1.93 from that at 141 cm⁻¹ (68% Cl and 32% Ac). The polar vibrations' mean frequency, weighted by what each adds and taken over inverse squares, is 148 cm⁻¹.", "The lowest optical vibration's kinetic energy is 95% Ac, and the highest one's 100% Cl.", "The structure's symmetry forbids piezoelectricity.", "The remaining notes are on the crystal's structure and ground state.", "Learned potentials relaxed some other structures of this formula and put them higher, and DFT didn't calculate them, so one may still be lower."]}, "run_times": {"this_property": ["r²SCAN+rVV10 finite-difference Γ-point phonons with their ground state (8 atoms, 45 k-points): 1.9 min on 16 vCPUs (AMD EPYC).", "r²SCAN DFPT permittivity and Born charges with their ground state (8 atoms, 45 k-points, 96-point k-mesh for the field's response in a reduced basis, 640-point k-mesh for the sum of the electric susceptibility): 3.4 min on 4 vCPUs (AMD EPYC).", "Together these used 43 vCPU-minutes."]}}